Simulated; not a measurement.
{"formula": "Cr2P3O10", "space_group": "P2_1/m", "property": "magnetic ground state among collinear orders", "method": {"name": "r²SCAN+U (U = 1 eV on Cr)", "program": "dft", "known_error": "On oxides and halides with a U in our tests, it told rightly whether a magnet has a net moment or is an antiferromagnet in 158 of 184, missed measured ordered moments by 0.3 μB on average, and gave an order to 10 of 11 that really have none. Its competing phases and elements may have used one too. Put on one zero, their energies agreed within 0.13 meV per atom in nine of ten, but about one magnetic run in fifty ended in another state."}, "notes": ["The moments are spins alone, and a site's is that within a sphere whose radius is about 0.4 of its atom's shortest bond."], "caution": "Some of these results are doubtful; see the notes after them.", "structure": {"cell": {"a": 4.661, "b": 8.385, "c": 8.953, "beta": 98.6}, "sites": [["Cr", "4f", 0.0556, 0.0694, 0.3264], ["P", "2e", 0.326, 0.25, 0.8114], ["P", "2e", 0.4782, 0.25, 0.142], ["P", "2e", 0.6053, 0.25, 0.534], ["O", "2e", 0.2952, 0.25, 0.4442], ["O", "2e", 0.5269, 0.25, 0.9681], ["O", "2e", 0.5767, 0.25, 0.707], ["O", "2e", 0.7951, 0.25, 0.225], ["O", "4f", 0.1577, 0.0993, 0.7889], ["O", "4f", 0.2298, 0.5972, 0.493], ["O", "4f", 0.3252, 0.0974, 0.1721]], "relaxed_in": "r²SCAN+U (U = 1 eV on Cr)", "starting_structure": "a calculated one from the Materials Project"}, "values": {"magnetic_order": "antiferromagnetic", "kind_of_order_is_decided_in_this_method": true, "net_moment_μB_per_formula_unit": 0.0, "site_moments_μB": {"Cr": [2.77, -2.77]}, "list_of_orders": [{"order": "the ground state's order (spins opposed in all of the Cr–Cr pairs at 3.07 Å, all at 4.65 Å and all at 5.91 Å)", "energy_meV_per_magnetic_atom": -4.2}, {"order": "spins opposed in all of the Cr–Cr pairs at 3.07 Å, all at 4.65 Å and none at 5.91 Å", "energy_meV_per_magnetic_atom": -3.9}, {"order": "parallel spins", "energy_meV_per_magnetic_atom": 0}, {"order": "spins opposed in none of the Cr–Cr pairs at 3.07 Å, none at 4.65 Å and all at 5.91 Å", "energy_meV_per_magnetic_atom": 0.3}]}, "ground_state": {"method": "r²SCAN+U", "program": "dft", "energy_above_hull_meV_per_atom": 62}, "notes_on_the_results": {"notes": ["By their coarse meshes of k-points, the list's energies can be several meV off.", "Spins are opposed in all of the Cr–Cr pairs at 3.03 Å and in none at 3.43 Å.", "This is the lowest state found from 19 collinear starts. The list's distances and energies, per Cr, are from rougher runs with fewer k-points, on the structure relaxed from parallel spins. With the two compared states relaxed and with the full k-points, this state lies 6.9 meV per Cr below parallel spins. The list leaves out further states, from +7.2 up.", "The electrons with a U may settle in several states, and this is the lowest that a search found in this cell.", "The ground state's Fermi level lies about 0.2 eV above a gap of about 1.9 eV, with 4 electrons between them for every 60 atoms, and about 0.3 eV below a gap of about 0.7 eV, with 4 holes between them for every 60 atoms.", "The crystal comes out as a metal with its U, which suits insulators: a U favours moments, and an order of charges or orbitals that would open a gap can be missed."]}}